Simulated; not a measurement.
{"formula": "C24H22CuN4O4", "space_group": "P-1", "property": "refractive index and optical absorption", "method": {"name": "r²SCAN+rVV10 by independent particles, moved to HSE06's gap, without excitons, local fields, phonons or spin–orbit coupling", "program": "dft", "known_error": "We have no test on magnets, and in our tests on 54 other crystals with direct gaps over 1.2 eV, it missed the refractive index measured below the gap by 3% on average."}, "notes": ["The onsets share the error of HSE06's gap. In our tests on nine magnetic oxides of copper, HSE06's gap was always wider than the measured one, by 1.4 eV on average.", "Coordinates of k are in the reciprocal axes of the conventional cell.", "The remaining notes are on the crystal's structure and ground state.", "r²SCAN binds monovalent Cu in oxides too weakly against divalent Cu and the metal, by about 0.1 eV for each Cu atom in our test against measurement. So it makes Cu₂O unstable against CuO and Cu, though the real one is stable.", "Without a U, the gap in r²SCAN+rVV10 of a compound with moments on an open d shell can be several times too narrow.", "r²SCAN+rVV10 can choose the wrong magnetic order, or give one to a crystal that really has none."], "caution": "Some of these results are doubtful; see the notes after them.", "structure": {"cell": {"a": 6.41, "b": 7.034, "c": 11.36, "alpha": 92.41, "beta": 98.16, "gamma": 95.72}, "sites": [["N", "2i", 0.2556, 0.6735, 0.9454], ["N", "2i", 0.4012, 0.7471, 0.8747], ["H", "2i", 0.0089, 0.701, 0.767], ["H", "2i", 0.1093, 0.3037, 0.4504], ["H", "2i", 0.0867, 0.5394, 0.1127], ["H", "2i", 0.1549, 0.7505, 0.4109], ["H", "2i", 0.1882, 0.1224, 0.6567], ["H", "2i", 0.2135, 0.7321, 0.2104], ["H", "2i", 0.2422, 0.3694, 0.702], ["H", "2i", 0.3295, 0.5144, 0.2052], ["H", "2i", 0.3447, 0.1914, 0.2915], ["H", "2i", 0.4542, 0.2271, 0.702], ["H", "2i", 0.4625, 0.1935, 0.5071], ["Cu", "1a", 0, 0, 0], ["C", "2i", 0.0584, 0.7211, 0.584], ["C", "2i", 0.1229, 0.7211, 0.7058], ["C", "2i", 0.2062, 0.751, 0.5061], ["C", "2i", 0.2405, 0.6129, 0.1515], ["C", "2i", 0.2669, 0.1805, 0.8431], ["C", "2i", 0.2911, 0.2266, 0.718], ["C", "2i", 0.3389, 0.7511, 0.7512], ["C", "2i", 0.3558, 0.6845, 0.0551], ["C", "2i", 0.4066, 0.1915, 0.0585], ["C", "2i", 0.4203, 0.7812, 0.552], ["C", "2i", 0.4304, 0.2302, 0.9389], ["C", "2i", 0.4886, 0.782, 0.6737], ["O", "2i", 0.0898, 0.0942, 0.8569], ["O", "2i", 0.2489, 0.1149, 0.1019]], "relaxed_in": "r²SCAN+rVV10", "starting_structure": "a measured one from the Crystallography Open Database"}, "values": {"refractive_index_at_long_wavelengths": 1.77, "electronic_permittivity": 3.13, "refractive_index_at_589_nm": 1.81, "refractive_index_at_589_nm_by_polarisation": {"at 17° from b": 1.51, "at 36° from a": 1.88, "at 37° from c": 2.01}, "birefringence_at_long_wavelengths": 0.439, "birefringence_at_589_nm": 0.493, "abbe_number": 25, "onset_of_direct_absorption_at_1_per_μm_eV": 4.51, "onset_above_band_gap_eV": 1.4, "onset_of_direct_absorption_at_10_per_μm_eV": 4.9, "direct_absorption_at_589_nm_per_μm": 0, "efficiency_of_an_ideal_solar_cell_0.5_μm_thick_by_direct_absorption_percent": 0.5}, "ground_state": {"method": "r²SCAN+rVV10", "program": "dft", "energy_above_hull_meV_per_atom": 213, "magnetic_order": "ferromagnetic", "kind_of_order_is_decided_in_this_method": false}, "notes_on_the_results": {"notes": ["Every transition is moved up by 1.66 eV, which makes the least direct gap 3.14 eV, as in HSE06. The band gap in HSE06 is 3.12 eV, and without phonons nothing is absorbed between the two.", "The transition across r²SCAN+rVV10's least direct gap, at the zone-boundary point k = (−0.5, 0.5, 0.5), is forbidden or nearly so: its Kane energy 2|p|²/m is under 0.01 eV. The first transition at that point whose mean Kane energy is 1 eV or more lies 2.21 eV higher.", "Direct absorption that is under 1 per μm, but can still matter in a thick piece, begins at the least direct gap of 3.14 eV.", "Some polarisation reaches 1 per μm at 3.27 eV, but from 3.32 to 4.48 eV none does, and only at 5.35 eV do they all. The first polarisation lies at 20° from a and the last at 18° from b, 88° apart. In between, the strongest absorption falls back to 0.05 per μm, at 4.36 eV.", "Up to 10 eV, the mean ε₂, smoothed by 0.1 eV, has peaks of 1.3 at 5.0 eV, 6.5 at 5.5 eV, 3.3 at 6.9 eV and 1.4 at 8.4 eV.", "Sunlight (AM1.5G) offers 1.3 mA/cm² above the band gap of 3.12 eV, of which a film 500 nm thick on a mirror, with no reflection at its front, absorbs 0.2. With only the radiative loss of a perfect absorber with that gap, a film's efficiency would be 0.5%. That is as uncertain as the absorption near the edge.", "The shift exceeds the gap that it corrects, so the strength of the absorption near the edge is uncertain. Where that absorption is strong, the index is uncertain too, even at long wavelengths. In a magnet one shift for all transitions is crude, and those within an ion's own shell, which colour many such crystals, are missing. Local fields, which are strong in a molecule or a molecular ion, would lower the index most along its bonds, and can halve the birefringence, though they hardly changed a carbonate's.", "A weaker band lies below the main absorption, and the onset at 1 per μm may be either's.", "The remaining notes are on the crystal's structure and ground state.", "The magnetic order is undecided, since the lowest states are too close to rank with confidence."]}, "run_times": {"this_property": ["HSE06 single point with band energies (55 atoms, 18 k-points, bands at 6 k-points, spin-polarised): 76 s on 32 vCPUs (Intel Xeon).", "r²SCAN+rVV10 single point with independent-particle optics (55 atoms, 80 k-points, 40-point k-mesh for the optics, 218 bands, k·p interpolation between the k-points, spin-polarised): 65 s on 16 vCPUs (AMD EPYC).", "r²SCAN+rVV10 single point with independent-particle optics (55 atoms, 80 k-points, 1 k-point for the optics, 65 empty bands, spin-polarised): 2.0 min on 16 vCPUs (Intel Xeon).", "Together these used 91 vCPU-minutes."]}}